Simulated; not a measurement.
{"formula": "AcPd3Au2", "space_group": "P6/mmm", "property": "plasma frequency and Fermi velocity", "method": {"name": "r²SCAN", "program": "The DFT code and BoltzTraP2 26.3.1", "known_error": "In our tests on 28 metals, its plasma frequencies missed the measured ones by 13% in the median and were mostly too high, most of all in the magnets Fe and FeSn, at 1.7 and 2.6 times the measured."}, "notes": ["BoltzTraP2 interpolated the bands from 363 irreducible k-points. The sums over the Fermi surface are at 300 K, without spin–orbit coupling. The plasma frequency is Drude's, unscreened. All electrons are taken to have one mean free path λ, which isn't calculated. Correlations that make electrons heavier are left out."], "values": {"plasma_frequency_eV": 4.19, "rms_fermi_velocity_1e5_m_per_s": 6.18, "resistivity_times_mean_free_path_1e-16_ohm_m2": 18.8, "lowest_plasma_frequency_eV": 3.24, "highest_plasma_frequency_eV": 5.63, "resistivity_times_mean_free_path_along_best_axis_1e-16_ohm_m2": 11.5, "resistivity_times_mean_free_path_along_worst_axis_1e-16_ohm_m2": 27.5}, "structure": {"cell": {"a": 5.598, "c": 4.439}, "sites": [["Ac", "1a", 0, 0, 0], ["Pd", "3g", 0.5, 0, 0.5], ["Au", "2c", "1/3", "2/3", 0]], "relaxed_in": "r²SCAN", "starting_structure": "a calculated one from the Alexandria database"}, "ground_state": {"method": "r²SCAN", "program": "dft", "energy_above_hull_meV_per_atom": 0, "magnetic_order": "none"}, "notes_on_the_results": {"notes": ["The plasma frequency is 3.24 eV in the ab plane and 5.63 along c, with a root mean square of 4.19. On their own k-mesh, these sums have 0.35 states per eV and atom at the Fermi level.", "The resistivity times λ is 27.5 × 10⁻¹⁶ Ω m² in the ab plane and 11.5 along c, with a harmonic mean of 18.8."]}, "run_times": {"this_property": ["r²SCAN single point with band energies, 2 runs (6 atoms, 441 k-points): 21 s (bands at 72 k-points) and 25 s (bands at 152 k-points) on 4 vCPUs (Intel Xeon).", "r²SCAN single point with band energies, 3 runs (6 atoms, 441 k-points): from 7 s to 96 s (both of those: bands at 320 k-points) on 16 vCPUs, summing to 2.1 min.", "BoltzTraP2, band interpolation and Boltzmann transport, 3 runs (6 atoms): from 7 s (5 bands, 152 irreducible k-points) to 8 s (4 bands, 363 irreducible k-points) on 4 vCPUs (AMD EPYC), summing to 23 s.", "Together these used 38 vCPU-minutes."]}}